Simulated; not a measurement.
{"material": "amorphous Hf₀.₅Zr₀.₅O₁.₇₁N₀.₁₉ on Si", "family": "amorphous insulators on silicon, germanium and other cubic channels", "design": {"channel": "Si", "host": "Hf", "guest": "Zr", "share": 0.5, "nitrogen": 0.1}, "what": "one cell of amorphous Hf₀.₅Zr₀.₅O₁.₇₁N₀.₁₉", "formula": "Hf17Zr17N6O59", "method": "Quenched from the melt with the learned potential PET-MAD, which also gave the vibrations, and relaxed with its cell in r²SCAN (our DFT code). The gap with vibrations is from one snapshot, so its difference from the gap at rest is noisy. A gap is at Γ. It passes over one filled level for every 20 anions, and up to as many empty ones that are spread over fewer than ten atoms. The optical permittivity is from r²SCAN in VASP.", "check_against_measurements": {"summary": "This method failed its check, against internal photoemission from one group on 12 channels and photoemission from seven groups on silicon. Between channels, a change in the insulator's conduction edge over the channel's valence edge was 0.68 eV off (root mean square), where 0.5 was allowed and predicting no change gives 0.70. A change of insulator was 0.69 eV off for electrons, against 0.64, and 0.87 for holes, against 0.92. Without silica, both were about twice as far off as predicting no change. Against internal photoemission, the conduction edges of insulators other than silica lay 0.5 eV too low on silicon, on average, and 0.5 eV too high on germanium. Barriers for holes were 0.7 eV too high on average, and Al₂O₃'s and HfO₂'s on silicon 0.9 to 2.3 eV too high. Nine of the alloy channels weren't compared, SiGe among them. The channel's gap, which the barrier for electrons subtracts, is unchecked, as are the density, the permittivity and the bonds.", "properties": {}}, "caveats": ["By our own rule, a cell is partly crystallised if its cations' strongest Bragg peak is over half a perfect crystal's. Glassy ones have 0.15 to 0.4 of it, and some lie between.", "The hybrid's gaps of these glasses can miss those of real films by about 2 eV either way. Silica's is 9.9 eV against a measured 8.9 (Afanas'ev and Stesmans, 2000)."], "quench_ps": 13.8, "partly_crystallised": false, "density_g_cm3": 7.075, "optical_permittivity_zz": 4.553, "gap_ev": {"r2scan": 3.655, "hse06": 4.617, "dielectric_dependent_pbe0": 5.11, "dielectric_dependent_pbe0_with_vibrations": 4.975}, "cations": {"Hf": {"anions_around": 6.235, "median_bond_angstrom": 2.09}, "Zr": {"anions_around": 6.235, "median_bond_angstrom": 2.127}}, "largest_force_left_ev_angstrom": 0.042, "structure_from_learned_potential": {"lattice_angstrom": [[10.994, 0.0, 0.0], [0.0, 10.994, 0.0], [0.0, 0.0, 10.994]], "sites_fractional": [["O", 0.5686, 0.2001, 0.7549], ["O", 0.2369, 0.6631, 0.2636], ["O", 0.0065, 0.1975, 0.5533], ["Hf", 0.7747, 0.3322, 0.8865], ["Hf", 0.5991, 0.8263, 0.198], ["O", 0.3221, 0.0844, 0.629], ["Zr", 0.1344, 0.0497, 0.6008], ["Hf", 0.5737, 0.086, 0.9164], ["O", 0.5351, 0.669, 0.2823], ["O", 0.1924, 0.2611, 0.7441], ["Zr", 0.374, 0.5089, 0.9226], ["N", 0.7141, 0.2889, 0.5459], ["O", 0.2803, 0.354, 0.034], ["Hf", 0.8344, 0.1184, 0.1446], ["O", 0.6544, 0.4465, 0.8176], ["O", 0.1851, 0.0077, 0.1364], ["O", 0.5469, 0.3161, 0.3078], ["Zr", 0.2681, 0.8156, 0.1235], ["O", 0.9308, 0.9953, 0.0274], ["O", 0.5431, 0.9125, 0.8954], ["Hf", 0.3497, 0.3037, 0.3856], ["Zr", 0.0683, 0.5218, 0.4452], ["O", 0.5006, 0.0894, 0.0884], ["O", 0.9574, 0.6726, 0.5096], ["O", 0.7267, 0.1875, 0.9963], ["O", 0.1348, 0.1677, 0.9733], ["N", 0.1944, 0.5042, 0.8429], ["O", 0.975, 0.8416, 0.2624], ["Hf", 0.101, 0.9874, 0.9436], ["O", 0.4203, 0.3421, 0.5552], ["Zr", 0.5444, 0.4955, 0.2321], ["O", 0.7032, 0.7309, 0.071], ["Hf", 0.8942, 0.4829, 0.1501], ["O", 0.7171, 0.1623, 0.2855], ["Hf", 0.6477, 0.6066, 0.9409], ["Zr", 0.6146, 0.6831, 0.4629], ["Zr", 0.6932, 0.1344, 0.6456], ["Zr", 0.3681, 0.2443, 0.7202], ["O", 0.4521, 0.8691, 0.6878], ["Hf", 0.8481, 0.6534, 0.6764], ["O", 0.7366, 0.4832, 0.2468], ["O", 0.0366, 0.4697, 0.6223], ["Zr", 0.1152, 0.9767, 0.3154], ["Zr", 0.5801, 0.4442, 0.6354], ["Hf", 0.4302, 0.9703, 0.5179], ["Zr", 0.0295, 0.2435, 0.3673], ["O", 0.4283, 0.4138, 0.7757], ["O", 0.736, 0.7144, 0.8136], ["O", 0.4382, 0.1337, 0.4289], ["O", 0.3985, 0.1603, 0.8935], ["O", 0.353, 0.2005, 0.2284], ["O", 0.6157, 0.4973, 0.4424], ["N", 0.216, 0.606, 0.5218], ["O", 0.7155, 0.0063, 0.7872], ["O", 0.902, 0.3003, 0.1966], ["O", 0.7805, 0.469, 0.0058], ["Zr", 0.8817, 0.8193, 0.438], ["Hf", 0.2895, 0.7416, 0.4251], ["O", 0.4413, 0.8149, 0.1052], ["O", 0.0631, 0.4622, 0.0495], ["Zr", 0.2018, 0.4948, 0.1924], ["O", 0.2813, 0.9282, 0.9524], ["N", 0.1651, 0.3717, 0.3529], ["O", 0.526, 0.4937, 0.0528], ["O", 0.4576, 0.7817, 0.4715], ["O", 0.978, 0.0951, 0.2626], ["O", 0.947, 0.3774, 0.8343], ["O", 0.2264, 0.744, 0.7893], ["O", 0.9248, 0.6502, 0.0561], ["O", 0.0237, 0.5514, 0.2654], ["O", 0.0798, 0.8114, 0.0192], ["O", 0.7435, 0.9531, 0.1557], ["O", 0.9143, 0.3808, 0.4325], ["O", 0.7371, 0.7717, 0.3325], ["O", 0.0063, 0.9501, 0.4832], ["O", 0.9976, 0.664, 0.7856], ["O", 0.5651, 0.62, 0.632], ["Hf", 0.0808, 0.6343, 0.9548], ["Zr", 0.307, 0.159, 0.0587], ["O", 0.2719, 0.8797, 0.2963], ["O", 0.7881, 0.4933, 0.637], ["O", 0.8276, 0.2164, 0.7457], ["N", 0.7532, 0.7853, 0.5784], ["Hf", 0.3842, 0.8145, 0.8461], ["O", 0.175, 0.1245, 0.4071], ["Hf", 0.9023, 0.3398, 0.6264], ["Hf", 0.5313, 0.1232, 0.2673], ["Zr", 0.8846, 0.8258, 0.1037], ["Hf", 0.1556, 0.6063, 0.6969], ["N", 0.4773, 0.6578, 0.8818], ["O", 0.2403, 0.8981, 0.5181], ["O", 0.6078, 0.9883, 0.5721], ["O", 0.2498, 0.6291, 0.042], ["Hf", 0.6371, 0.8572, 0.7237], ["O", 0.083, 0.9992, 0.7638], ["O", 0.3685, 0.4563, 0.2746], ["Zr", 0.7296, 0.337, 0.3709], ["Zr", 0.1183, 0.3412, 0.8942], ["O", 0.5344, 0.9507, 0.3205]]}, "structure_after_r2scan": {"lattice_angstrom": [[10.854, -0.036, -0.294], [-0.036, 10.971, -0.033], [-0.294, -0.033, 11.072]], "sites_fractional": [["O", 0.6019, 0.2203, 0.7753], ["O", 0.2263, 0.6745, 0.2688], ["O", 0.0065, 0.2057, 0.5503], ["Hf", 0.7676, 0.3256, 0.8731], ["Hf", 0.5997, 0.82, 0.187], ["O", 0.3167, 0.0916, 0.6296], ["Zr", 0.1237, 0.0631, 0.6089], ["Hf", 0.5896, 0.0836, 0.9165], ["O", 0.5238, 0.6704, 0.2773], ["O", 0.1839, 0.2544, 0.741], ["Zr", 0.3732, 0.512, 0.9218], ["N", 0.7093, 0.2916, 0.5502], ["O", 0.301, 0.3319, 0.9888], ["Hf", 0.8357, 0.112, 0.1472], ["O", 0.6599, 0.4577, 0.8047], ["O", 0.1621, 0.9867, 0.1438], ["O", 0.5379, 0.3105, 0.3098], ["Zr", 0.2598, 0.8183, 0.1317], ["O", 0.9258, 0.9887, 0.0271], ["O", 0.566, 0.9057, 0.9103], ["Hf", 0.3404, 0.287, 0.3795], ["Zr", 0.0636, 0.5258, 0.4515], ["O", 0.512, 0.0955, 0.0816], ["O", 0.9605, 0.6824, 0.5179], ["O", 0.7401, 0.1858, 0.9946], ["O", 0.1308, 0.1613, 0.9747], ["N", 0.1886, 0.5028, 0.8428], ["O", 0.9816, 0.8365, 0.2713], ["Hf", 0.0906, 0.9833, 0.9442], ["O", 0.4161, 0.3312, 0.5516], ["Zr", 0.5349, 0.4931, 0.2308], ["O", 0.7108, 0.7233, 0.0728], ["Hf", 0.8872, 0.4743, 0.1501], ["O", 0.7182, 0.1657, 0.2819], ["Hf", 0.6546, 0.6026, 0.9363], ["Zr", 0.6117, 0.6887, 0.4578], ["Zr", 0.6972, 0.1361, 0.6505], ["Zr", 0.364, 0.2527, 0.7245], ["O", 0.4447, 0.8772, 0.7077], ["Hf", 0.8474, 0.6594, 0.6756], ["O", 0.7305, 0.4735, 0.2422], ["O", 0.0387, 0.4769, 0.626], ["Zr", 0.1239, 0.9782, 0.3233], ["Zr", 0.5767, 0.4492, 0.6269], ["Hf", 0.4186, 0.9764, 0.5322], ["Zr", 0.0261, 0.2476, 0.3652], ["O", 0.4261, 0.4222, 0.7678], ["O", 0.74, 0.7141, 0.813], ["O", 0.4365, 0.1205, 0.4221], ["O", 0.4132, 0.1437, 0.8732], ["O", 0.3462, 0.1884, 0.2141], ["O", 0.6077, 0.4996, 0.4348], ["N", 0.2175, 0.6124, 0.5279], ["O", 0.7179, 0.0049, 0.7887], ["O", 0.9113, 0.297, 0.1974], ["O", 0.7756, 0.4527, 0.003], ["Zr", 0.8804, 0.826, 0.441], ["Hf", 0.2873, 0.747, 0.4304], ["O", 0.4332, 0.8128, 0.0864], ["O", 0.0689, 0.4512, 0.0552], ["Zr", 0.1893, 0.505, 0.2041], ["O", 0.2802, 0.9518, 0.9638], ["N", 0.1617, 0.3795, 0.3595], ["O", 0.5284, 0.493, 0.0514], ["O", 0.4583, 0.7933, 0.4783], ["O", 0.9793, 0.0907, 0.2675], ["O", 0.9416, 0.3852, 0.8312], ["O", 0.2341, 0.7431, 0.8152], ["O", 0.9271, 0.64, 0.0529], ["O", 0.0137, 0.5542, 0.2705], ["O", 0.0806, 0.8047, 0.0175], ["O", 0.7507, 0.9448, 0.1576], ["O", 0.9097, 0.3834, 0.4334], ["O", 0.7362, 0.764, 0.3323], ["O", 0.0, 0.9654, 0.4857], ["O", 0.0017, 0.6724, 0.7852], ["O", 0.5639, 0.626, 0.6244], ["Hf", 0.0799, 0.6271, 0.9547], ["Zr", 0.3195, 0.1498, 0.037], ["O", 0.2908, 0.8882, 0.3], ["O", 0.7881, 0.5004, 0.6253], ["O", 0.8467, 0.2088, 0.74], ["N", 0.7511, 0.7934, 0.5778], ["Hf", 0.3949, 0.8226, 0.875], ["O", 0.1833, 0.1392, 0.4066], ["Hf", 0.9036, 0.3451, 0.627], ["Hf", 0.5303, 0.1183, 0.2641], ["Zr", 0.8909, 0.8189, 0.1076], ["Hf", 0.1594, 0.6173, 0.7021], ["N", 0.4828, 0.6576, 0.8817], ["O", 0.2275, 0.9023, 0.5102], ["O", 0.5987, 0.9914, 0.5814], ["O", 0.2505, 0.6211, 0.0516], ["Hf", 0.6336, 0.8542, 0.7262], ["O", 0.0769, 0.9972, 0.7629], ["O", 0.3584, 0.4454, 0.2627], ["Zr", 0.7215, 0.3367, 0.3751], ["Zr", 0.118, 0.3363, 0.8936], ["O", 0.5514, 0.9465, 0.3015]]}, "run_times": ["r²SCAN and HSE06 on the channel's crystal in our DFT code (8 atoms): 26 s on 16 vCPUs (Intel Xeon).", "melt, quench and vibrations of the glass with PET-MAD, 6 runs (99 atoms): 913 to 2,389 s each on 4 vCPUs (AMD EPYC, Intel Xeon).", "r²SCAN relaxation of the glass in our DFT code, 6 runs (99 atoms): 178 to 610 s each on 16 vCPUs (Intel Xeon).", "levels of the glass in our DFT code, once with HSE06 and twice with dielectric-dependent PBE0, 6 runs (99 atoms): 324 to 1,142 s each on 16 vCPUs (AMD EPYC, Intel Xeon).", "melt and quench of the insulator on the channel with PET-MAD, 10 runs (214 atoms): 568 to 1,308 s each on 16 vCPUs (AMD EPYC, Intel Xeon).", "r²SCAN relaxation of the stack in our DFT code, 10 runs (214 atoms): 130 to 380 s each on 16 vCPUs (AMD EPYC, Intel Xeon)."]}